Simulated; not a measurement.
{"formula": "KNa2O(OH)", "space_group": "I4mm", "property": "effective masses", "method": {"name": "r²SCAN without spin–orbit coupling or phonons, as the bare bands' conductivity masses, averaged over each edge's carriers at 300 K", "program": "The DFT code and BoltzTraP2 26.3.1", "known_error": "We have no test on bands as narrow as its holes', whose masses depend strongly on the functional, and whose real carriers often hop as small polarons, while in our tests the electrons' masses of 12 semiconductors were 8% off HSE06's."}, "notes": ["A carrier's mass is the harmonic mean over directions.", "The distance to the next band is the least at one k-point, among the states within 0.1 eV of the edge.", "Values are capped at 50 mₑ. A heavier mass is only rough, and the interpolation's noise can make it far too light.", "Coordinates of k are in the reciprocal axes of the conventional cell.", "The remaining notes are on the crystal's structure and ground state.", "The gap in r²SCAN is typically 20 to 30% too narrow, by our tests."], "values": {"electron_mass_mₑ": 0.42, "electron_masses_by_direction_mₑ": {"in the ab plane": 0.43, "along c": 0.39}, "electron_density_of_states_mass_mₑ": 0.41, "effective_density_of_conduction_states_at_300_K_per_cm3": 6.6e+18, "conduction_bottom_at": "Γ", "distance_to_the_next_conduction_band_eV": 3.15, "hole_mass_mₑ": 4.5, "hole_masses_by_direction_mₑ": {"in the ab plane": 3.1, "along c": "over 50"}, "hole_density_of_states_mass_mₑ": 24, "effective_density_of_valence_states_at_300_K_per_cm3": 2.9e+21, "valence_top_at": "near k = (0.33, 0, 1)", "distance_to_the_next_valence_band_eV": 0.0}, "structure": {"cell": {"a": 3.901, "c": 10.448}, "sites": [["K", "2a", 0, 0, 0], ["Na", "4b", 0, 0.5, 0.2416], ["O", "2a", 0, 0, 0.364], ["O", "2a", 0, 0, 0.6302], ["H", "2a", 0, 0, 0.4601]], "relaxed_in": "r²SCAN", "starting_structure": "a calculated one, made by putting other elements into a structure from the Materials Project or the Crystallography Open Database and relaxing it with the learned potential PET-OMat"}, "ground_state": {"method": "r²SCAN", "program": "dft", "energy_above_hull_meV_per_atom": 41, "magnetic_order": "none"}, "notes_on_the_results": {"notes": ["Holes, whose edge lies at a point near k = (0.33, 0, 1): 3.09 mₑ in the ab plane and 56 along c, with a harmonic mean of 4.51. Their density-of-states mass, with all bands and valleys, is 23.6 mₑ. At the edge's own wavevector, the next band lies 0.31 eV lower. Among the states within 0.1 eV of the edge, that vertical distance falls to zero."]}, "run_times": {"this_property": ["r²SCAN single point with band energies, 6 runs (6 atoms, 128 k-points): from 7 s (bands at 1 k-point) to 28 s (bands at 283 k-points) on 4 vCPUs (Intel Xeon), summing to 93 s.", "BoltzTraP2, band interpolation and Boltzmann transport (6 atoms, 4 bands, 580 irreducible k-points): 20 s on 4 vCPUs (Intel Xeon).", "Together these used 7.5 vCPU-minutes."]}}